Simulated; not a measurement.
{"formula": "CdH10C8O12", "space_group": "P-1", "property": "refractive index and optical absorption", "method": {"name": "r²SCAN+rVV10 by independent particles, moved to HSE06's gap, without excitons, local fields, phonons or spin–orbit coupling", "program": "dft", "known_error": "In our tests on 54 crystals with direct gaps over 1.2 eV, it missed the refractive index measured below the gap by 3% on average, while Abbe numbers were about a quarter too high, and absorption near the edge was often only half the measured."}, "notes": ["Local fields would lower the index and the absorption most for light polarised perpendicular to its layers. In our tests on four layered semiconductors, that index less the one within the layers was 0.2 to 0.6 too high, so a large birefringence may be half the real one, and a small one many times too small or of the wrong sign.", "Coordinates of k are in the reciprocal axes of the conventional cell.", "The remaining notes are on the crystal's structure and ground state.", "The gap in r²SCAN+rVV10 is typically 20 to 30% too narrow, by our tests."], "values": {"refractive_index_at_long_wavelengths": 1.76, "electronic_permittivity": 3.11, "refractive_index_at_589_nm": 1.82, "refractive_index_at_589_nm_by_polarisation": {"at 43° from b": 1.48, "at 13° from c": 1.95, "at 44° from a": 1.98}, "birefringence_at_long_wavelengths": 0.445, "birefringence_at_589_nm": 0.504, "abbe_number": 19, "onset_of_direct_absorption_at_1_per_μm_eV": 4.25, "onset_above_band_gap_eV": 0.15, "onset_of_direct_absorption_at_10_per_μm_eV": 4.39, "direct_absorption_at_589_nm_per_μm": 0, "efficiency_of_an_ideal_solar_cell_0.5_μm_thick_by_direct_absorption_percent": 0.0}, "structure": {"cell": {"a": 5.068, "b": 7.421, "c": 8.93, "alpha": 65.31, "beta": 77.41, "gamma": 75.08}, "sites": [["Cd", "1a", 0, 0, 0], ["H", "1b", 0, 0, 0.5], ["H", "1g", 0, 0.5, 0.5], ["H", "2i", 0.0888, 0.3935, 0.8634], ["H", "2i", 0.1863, 0.3035, 0.0394], ["H", "2i", 0.2453, 0.8157, 0.2889], ["H", "2i", 0.4709, 0.7629, 0.1517], ["C", "2i", 0.3211, 0.3138, 0.2885], ["C", "2i", 0.3662, 0.3311, 0.4389], ["C", "2i", 0.3688, 0.8002, 0.5623], ["C", "2i", 0.4095, 0.8242, 0.709], ["O", "2i", 0.1342, 0.3759, 0.1996], ["O", "2i", 0.1994, 0.2734, 0.9392], ["O", "2i", 0.1818, 0.8765, 0.4659], ["O", "2i", 0.228, 0.4145, 0.5365], ["O", "2i", 0.2723, 0.7822, 0.191], ["O", "2i", 0.2849, 0.9287, 0.7892]], "relaxed_in": "r²SCAN+rVV10", "starting_structure": "a measured one from the Crystallography Open Database"}, "ground_state": {"method": "r²SCAN+rVV10", "program": "dft", "energy_above_hull_meV_per_atom": 201, "magnetic_order": "none"}, "notes_on_the_results": {"notes": ["Every transition is moved up by 1.04 eV, which makes the least direct gap 4.11 eV, as in HSE06. That is also its band gap, to within 0.02 eV.", "The transition across r²SCAN+rVV10's least direct gap, at the zone-boundary point k = (0.5, 0, 0.5), is forbidden or nearly so: its Kane energy 2|p|²/m is under 0.01 eV. The first transition at that point whose mean Kane energy is 1 eV or more lies 0.31 eV higher.", "Some polarisation reaches 1 per μm at 4.20 eV, and at 4.80 eV all of them do, a spread of 0.60 eV. The first polarisation lies at 27° from a and the last at 45° from b, 79° apart.", "Up to 11 eV, the mean ε₂, smoothed, has peaks of 8.9 at 5.2 eV and 2.7 at 8.4 eV.", "The onsets share the error of HSE06's gap. In our tests on crystals other than halides to which it gave 4 to 6 eV, HSE06 missed 14 measured band gaps by 0.4 eV on average, nearly always too narrow, and 28 edges of absorption by as much, either way.", "The remaining notes are on the crystal's structure and ground state.", "Its volume ends 6% smaller than in the measured structure from which it began. The calculation leaves out thermal and zero-point expansion."]}, "run_times": {"this_property": ["HSE06 single point with band energies (31 atoms, 24 k-points, bands at 6 k-points): 26 s on 16 vCPUs (AMD EPYC).", "r²SCAN+rVV10 single point with independent-particle optics, 2 runs (31 atoms, 72 k-points): 26 s (1 k-point for the optics, 44 empty bands) and 6.2 min (73 empty bands) on 16 vCPUs (AMD EPYC).", "Together these used 1.9 vCPU-hours."]}}